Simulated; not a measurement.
{"formula": "CuMgSi2O6", "space_group": "C2/c", "property": "relaxed structure and formation energy", "method": {"name": "r²SCAN+U (U = 3 eV on Cu)", "program": "dft", "known_error": "On oxides, oxysalts and halides of mono- and divalent Cu in our tests, each left out of the fit of its elements' energies, it missed measured formation enthalpies by 0.02 eV per atom on average. Its competing phases and elements may have used any of our builds. Put on one zero, their energies agreed within 0.13 meV per atom in nine of ten, but about one magnetic run in fifty ended in another state."}, "notes": ["The hull is built from a list of measured and predicted phases of these elements, in the same method. Most of those were relaxed by a learned potential and then loosely by DFT, which in a few left the potential's cell as it was.", "The energies of the metals with a U, and of O₂, F₂ and Cl₂, each have a shift that is fitted to measured formation enthalpies.", "A label such as O1 counts that element's sites, in the structure's order.", "Its gap is called direct or indirect in the zone of the magnetic cell, which is twice as large as the crystal's primitive cell and folds its bands.", "In our tests on ten oxides and oxychlorides of divalent Cu, the gap in r²SCAN with a U missed measured ones by 0.4 eV on average, and was from 1.0 too narrow to 0.4 too wide.", "r²SCAN+U can choose the wrong magnetic order, or give one to a crystal that really has none."], "caution": "Some of these results are doubtful; see the notes after them.", "values": {"formation_energy_eV_per_atom": -2.631, "energy_above_hull_meV_per_atom": 47, "band_gap_eV": 2.26, "gap_is_direct": false, "least_direct_gap_eV": 2.28, "density_g_per_cm3": 3.87, "volume_Å3_per_atom": 10.29, "magnetic_order": "antiferromagnetic", "kind_of_order_is_decided_in_this_method": true, "net_moment_μB_per_formula_unit": 0.0, "dimensions_of_bonding": 3, "is_polar": false, "nearest_neighbours_Å": {"Si–O": 1.58, "Cu–O": 1.93, "Mg–O": 1.96}, "neighbours": {"Cu": "6 O (2 at 1.93, 2 at 2.11 and 2 at 2.27 Å) [CuO₆ octahedron, uneven bonds, angles 77 to 100°]", "Mg": "6 O (2 at 1.96, 2 at 2.09 and 2 at 2.41 Å) [MgO₆ octahedron, uneven bonds, angles 84 to 97°]", "Si": "4 O at 1.58 to 1.67 Å [SiO₄ tetrahedron, angles 107 to 115°]", "O1": "1 Si at 1.63 Å, 2 Cu at 1.93 and 2.27 Å and 1 Mg at 2.09 Å", "O2": "1 Si at 1.58 Å, 1 Mg at 1.96 Å and 1 Cu at 2.11 Å", "O3": "2 Si at 1.66 and 1.67 Å (125° apart) and 1 Mg at 2.41 Å"}, "shortest_distances_of_other_pairs_Å": {"Cu–Mg": 2.91, "Si–Si": 2.96, "Cu–Cu": 3.06, "Cu–Si": 3.14, "Mg–Si": 3.18}, "lowest_mixture_of_other_formulas": [{"formula": "MgSiO3", "space_group": "P2_1/c", "share_of_atoms": 0.5, "formation_energy_eV_per_atom": -3.158, "structure_is_from": "the Materials Project"}, {"formula": "SiO2", "space_group": "P3_221", "share_of_atoms": 0.3, "formation_energy_eV_per_atom": -3.12, "structure_is_from": "the Materials Project"}, {"formula": "CuO", "space_group": "C2/c", "share_of_atoms": 0.2, "formation_energy_eV_per_atom": -0.813, "structure_is_from": "the Materials Project"}], "energy_above_that_mixture_meV_per_atom": 47}, "structure": {"cell": {"a": 9.465, "b": 9.081, "c": 4.941, "beta": 104.17}, "sites": [["Cu", "4e", 0, 0.099, 0.25], ["Mg", "4e", 0, 0.7322, 0.25], ["Si", "8f", 0.2029, 0.4106, 0.2951], ["O", "8f", 0.1195, 0.0972, 0.6281], ["O", "8f", 0.1225, 0.272, 0.133], ["O", "8f", 0.1515, 0.4431, 0.5886]], "relaxed_in": "r²SCAN+U (U = 3 eV on Cu)", "before_relaxation": {"source": "a calculated one from the Alexandria database", "space_group": "C2/c", "cell": {"a": 10.274, "b": 9.416, "c": 5.356, "beta": 113.65}, "sites": [["Cu", "4e", 0, 0.1239, 0.25], ["Mg", "4e", 0, 0.7727, 0.25], ["Si", "8f", 0.2055, 0.4127, 0.2439], ["O", "8f", 0.1194, 0.1001, 0.6295], ["O", "8f", 0.1239, 0.2642, 0.1303], ["O", "8f", 0.1577, 0.4797, 0.4778]]}}, "notes_on_the_results": {"notes": ["DFT reaches this structure both by itself and after a learned potential has taken the relaxation's first steps. No distortion of lower symmetry was looked for, except any that an order of spins or orbitals brings, so the crystal may be unstable against one.", "The crystal's relaxation moved far from the starting structure.", "Through its 6 O, Cu shares edges with 2 Cu and 3 Mg, and corners with 6 Si. Through its 6 O, Mg shares edges with 3 Cu, and corners with 8 Si. Through its 4 O, Si shares corners with 3 Cu, 4 Mg and 2 Si (Si–O–Si 125°).", "The formation energy is relative to Cu's fitted energy, hcp Mg, diamond Si and O₂'s fitted energy.", "Another structure of this formula, one from the Materials Project in space group Pbca, lies 39 meV per atom below the crystal. That structure has a formation energy of −2.670 eV per atom and 10.6 Å³ per atom, and is listed with 80 atoms in its primitive cell. On its own mesh of k-points, that structure's gap is 2.4 eV in r²SCAN+U (a full calculation may find another magnetic order, and a gap that differs by about 1 eV).", "Occupations of the d shells' natural orbitals, out of 1 for each spin, with U = 3 eV on Cu: Cu, majority 1.00 × 4, 0.99 and minority 1.00 × 4, 0.26.", "The electrons with a U may settle in several states, and this is the lowest that a search found in this cell."]}, "run_times": {"relaxation_and_ground_state": ["The learned potential PET-MAD, first guess at the structure, which DFT may not use (20 atoms): 13 s on 4 vCPUs (Intel Xeon).", "r²SCAN+U single point, 10 runs (20 atoms): from 9 s (48 k-points, light settings) to 30 s (48 k-points, spin-polarised) on 4 vCPUs (Intel Xeon), summing to 3.5 min.", "r²SCAN+U single point, 19 runs (spin-polarised): from 9 s (40 atoms, 16 k-points, light settings) to 49 s (40 atoms, 72 k-points, light settings) on 16 vCPUs (Intel Xeon), summing to 5.9 min.", "r²SCAN+U search for the lowest filling of the orbitals, 3 runs (spin-polarised, light settings): from 18 s to 49 s (both of those: 20 atoms, 12 k-points) on 4 vCPUs (Intel Xeon), summing to 88 s.", "r²SCAN+U relaxation, 3 runs (20 atoms, spin-polarised): from 6 s (30 k-points, 2 steps) to 24 s (32 k-points, 13 steps) on 16 vCPUs (Intel Xeon), summing to 50 s.", "r²SCAN+U single point with band energies, 2 runs (40 atoms, 96 k-points, spin-polarised): 40 s (bands at 20 k-points) and 74 s (bands at 74 k-points) on 16 vCPUs (Intel Xeon).", "Together these used 2.6 vCPU-hours."]}}